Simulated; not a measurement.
{"reaction": "GaH2(NiPr2) → GaH2 + NiPr2", "what": "Loss of NiPr2 from (diisopropylamido)dihydridogallium as a radical, in the gas", "ligands": {"NiPr2": "diisopropylamido"}, "about": "Each species is calculated as one uncharged molecule in vacuum, in its lowest form found, whatever its form in a real solid, liquid or vapour. Molecules are chosen to fill series, and some have never been made.", "series": ["Loss of NiPr2 from MH2(NiPr2) as a radical, in the gas", "Loss of X from GaH2X as a radical, in the gas", "Loss of NiPr2 from Ga(NiPr2)Z2 as a radical, in the gas"], "method": {"program": "The DFT code, in Gaussian basis sets, with all electrons and scalar relativity (X2C).", "structures": "Shapes, conformers and spins were searched with the learned potential OrbMol-v2. The lowest few of each spin were then relaxed in PBE0-D3(BJ), which also gave the harmonic vibrations. That used x2c-TZVPPall on C and H, and the energies' basis on other atoms.", "energies": "Single points on those structures, each with a search for lower electronic states, in x2c-TZVPPall (quadruple zeta from K on) with added diffuse functions, and with no counterpoise correction. Open shells are unrestricted, and so is a singlet where that lowers it. Each species has the spin that is lowest in ωB97M-V, which is the main method. ωB97M(2) is a double hybrid.", "CCSD(T)": "On restricted Hartree–Fock orbitals, in x2c-TZVPPall, plus MP2's change on going to x2c-QZVPPall with added diffuse functions. Hf to Hg instead have cc-pwCVTZ-PP and cc-pwCVQZ-PP, with core potentials. The valence is correlated, with any shells just under it, and the rest is frozen. It isn't extrapolated to a complete basis.", "thermal_terms": "An ideal gas at 1 bar, of rigid rotors with PBE0-D3(BJ)'s unscaled harmonic vibrations. The entropy of modes under about 100 cm⁻¹ is damped by Grimme's formula. Only one conformer counts, so entropies and free energies of floppy molecules are rough. All the methods share these terms, and the spin–orbit shift.", "charges_and_bond_orders": "Intrinsic charges and spin populations come from the DFT code's own form of intrinsic atomic orbitals, and bond orders are Wiberg–Mayer indices in similar orbitals.", "spin_orbit_coupling": "Only degenerate radicals' first-order lowering is counted, from their PBE0 orbitals, or for a free atom from the DFT code's built-in PBE atom."}, "check_against_measurements": "This reaction counts as unchecked, as the check had too few cases like it. On 36 measured main-group bond enthalpies (nearly all to H, halogens or alkyls, and none of them to Ga or In), ωB97M-V is off by a mean of 10 kJ/mol (3.1%), and passes the marks that were set beforehand.", "check_of_the_search": "Of 139 random reactions that were searched again, with 2.5 times the effort and other random starts, 0 of 263 species and 2 of 32 saddles came out over 4 kJ/mol lower. The largest fall in a barrier was 41 kJ/mol (13%). The reaction enthalpies moved by a mean of 0.1 kJ/mol (0.04%). That leaves out 1 whose repeat hadn't ended.", "products_less_reactants": {"enthalpy_at_298_K_kJ_per_mol": {"ωB97M-V": 328.9, "PBE0-D3(BJ)": 316.9, "r²SCAN-D4": 308.0, "ωB97M(2)": 341.0, "CCSD(T)": 343.6}, "agreement": "The 5 values agree on its sign. They span 36 kJ/mol, or 11% of ωB97M-V's.", "its_parts_kJ_per_mol": {"ωB97M-V electronic energy": 343.6, "spin–orbit shift": 0.0, "PBE0-D3(BJ) zero-point energy": -19.1, "heating to 298 K": 4.3}, "PBE0-D3(BJ)_entropy_at_298_K_J_per_mol_K": 182, "ωB97M-V_Gibbs_energy_at_1_bar_kJ_per_mol": {"298 K": 275, "500 K": 238, "700 K": 202}, "D3(BJ)_dispersion's_part_of_PBE0's_value_kJ_per_mol": 14.5}, "the_broken_bond_in_PBE0-D3(BJ)": {"ligand": "NiPr2", "distances_Å": {"Ga–N": 1.814}, "bond_order": 1.1, "relaxed_force_constant_N_per_m": 365, "ligand's_intrinsic_charge_e": -0.23, "ligand's_Bader_charge_e": -0.51, "electronic_energy_to_part_the_unrelaxed_fragments_kJ_per_mol": 349, "their_relaxation_afterwards_kJ_per_mol": {"the rest": -2, "the ligand": -17}}, "ceilings_on_the_rate": {"method": "A rough ceiling, as no path was searched: the equilibrium constant, times the rate at which the two products would rejoin if every collision of hard spheres 5 Å across did so, and at most kT/h. A barrier to rejoining, a change of spin or the need to line up makes the real rate lower, perhaps by powers of ten. It's the forward rate alone, in the high-pressure limit, so a small molecule at a reactor's pressure can be far slower, and a surface far faster. The rates aren't checked against measurements, and an error of 10 kJ/mol changes one 8-fold at 300 °C. The methods share their entropies, whose error can be tenfold too, and isn't in the spread.", "200 °C": {"log10_of_the_rate_per_s": {"ωB97M-V": -17.0, "PBE0-D3(BJ)": -15.7, "r²SCAN-D4": -14.7, "ωB97M(2)": -18.3, "CCSD(T)": -18.6}, "spread_across_methods_in_powers_of_ten": 3.9, "in_ωB97M-V": {"set_by": "the products' parting", "ΔH_kJ_per_mol": 328, "log10_of_the_prefactor_of_exp(−ΔH/RT)_per_s": 19.2}}, "300 °C": {"log10_of_the_rate_per_s": {"ωB97M-V": -10.7, "PBE0-D3(BJ)": -9.6, "r²SCAN-D4": -8.8, "ωB97M(2)": -11.8, "CCSD(T)": -12.1}, "spread_across_methods_in_powers_of_ten": 3.3, "in_ωB97M-V": {"set_by": "the products' parting", "ΔH_kJ_per_mol": 327, "log10_of_the_prefactor_of_exp(−ΔH/RT)_per_s": 19.1}}, "400 °C": {"log10_of_the_rate_per_s": {"ωB97M-V": -6.3, "PBE0-D3(BJ)": -5.4, "r²SCAN-D4": -4.7, "ωB97M(2)": -7.3, "CCSD(T)": -7.5}, "spread_across_methods_in_powers_of_ten": 2.8, "in_ωB97M-V": {"set_by": "the products' parting", "ΔH_kJ_per_mol": 326, "log10_of_the_prefactor_of_exp(−ΔH/RT)_per_s": 19.0}}}, "species": [{"species": "GaH2(NiPr2)", "name": "(diisopropylamido)dihydridogallium", "formula": "C6H16GaN", "spin": "singlet", "starts_relaxed": {"by the learned potential": 32, "by DFT, until clearly higher": 3}, "in_PBE0-D3(BJ)": {"bonds_to_the_centre": [{"ligand": "H", "count": 2, "distances_Å": {"Ga–H": 1.546}, "bond_order": 0.94, "relaxed_force_constant_N_per_m": 232, "ligand's_intrinsic_charge_e": -0.15}, {"ligand": "NiPr2", "count": 1, "distances_Å": {"Ga–N": 1.814}, "bond_order": 1.1, "relaxed_force_constant_N_per_m": 365, "ligand's_intrinsic_charge_e": -0.23}], "angles_degrees": {"H–Ga–H": [126], "H–Ga–N": [114, 119]}, "centre's_charge_e": {"intrinsic": 0.53, "Bader": 1.28}, "dipole_moment_D": 1.02, "highest_filled_level_eV": -6.24, "orbital_gap_eV": 5.4, "zero_point_energy_kJ_per_mol": 548.0, "entropy_at_298_K_J_per_mol_K": 432, "strongest_harmonic_infrared_bands_[cm⁻¹,km/mol]": [[740, 153], [1224, 141], [2002, 294], [3041, 73], [3123, 116]], "atoms_Å": "Ga 0.000 0.000 0.000; H 1.195 0.569 -0.800; H -0.494 0.501 1.379; C -0.796 -1.023 -3.121; C -0.656 -2.009 -1.968; C 0.719 -2.663 -1.974; N -0.954 -1.384 -0.682; C -2.081 -1.931 0.064; C -3.409 -1.751 -0.665; C -1.868 -3.386 0.468; H -1.794 -0.582 -3.133; H -0.622 -1.513 -4.082; H -0.068 -0.214 -3.022; H -1.394 -2.801 -2.128; H 0.803 -3.391 -1.167; H 0.911 -3.171 -2.922; H 1.499 -1.910 -1.835; H -2.141 -1.347 0.988; H -3.579 -0.698 -0.895; H -3.433 -2.310 -1.603; H -4.237 -2.108 -0.050; H -2.697 -3.739 1.084; H -0.944 -3.494 1.037; H -1.807 -4.042 -0.405"}}, {"species": "GaH2", "name": "gallium dihydride", "formula": "H2Ga", "spin": "doublet", "⟨S²⟩_in_ωB97M-V": 0.752, "starts_relaxed": {"by the learned potential": 8, "by DFT, until clearly higher": 3}, "in_PBE0-D3(BJ)": {"bonds_to_the_centre": [{"ligand": "H", "count": 2, "distances_Å": {"Ga–H": 1.58}, "bond_order": 0.95, "relaxed_force_constant_N_per_m": 196, "ligand's_intrinsic_charge_e": -0.14}], "angles_degrees": {"H–Ga–H": [121]}, "centre's_charge_e": {"intrinsic": 0.29, "Bader": 0.75}, "centre's_intrinsic_spin_population": 0.84, "dipole_moment_D": 0.19, "highest_filled_level_eV": -5.59, "orbital_gap_eV": 3.2, "zero_point_energy_kJ_per_mol": 26.4, "entropy_at_298_K_J_per_mol_K": 225, "strongest_harmonic_infrared_bands_[cm⁻¹,km/mol]": [[737, 116], [1803, 93], [1872, 370]], "atoms_Å": "Ga 0.000 0.000 0.000; H -1.482 -0.367 0.408; H 0.833 -0.936 -0.963"}}, {"species": "NiPr2", "name": "diisopropylaminyl radical", "formula": "C6H14N", "smiles": "CC(C)[N]C(C)C", "spin": "doublet", "⟨S²⟩_in_ωB97M-V": 0.754}], "run_times": ["search over shapes, conformers and spins, with the learned potential OrbMol-v2, 3 runs (3 to 24 atoms): 20 to 190 s each on 4 vCPUs (AMD EPYC).", "PBE0-D3(BJ) relaxations and vibrations, in the DFT code, 2 runs (21 to 24 atoms): 71 to 318 s each on 8 vCPUs (AMD EPYC).", "single points in four functionals, with PBE0's charges and bond orders, in the DFT code, 2 runs (21 to 24 atoms): 65 to 183 s each on 8 vCPUs (AMD EPYC).", "PBE0-D3(BJ) relaxations and vibrations, in the DFT code (3 atoms): 53 s on 4 vCPUs (AMD EPYC).", "single points in four functionals, with PBE0's charges and bond orders, in the DFT code (3 atoms): 19 s on 4 vCPUs (AMD EPYC).", "CCSD(T) in a triple-zeta basis, and MP2 in a quadruple-zeta one, in the DFT code, 2 runs (21 to 24 atoms): 281 to 586 s each on 32 vCPUs (AMD EPYC).", "CCSD(T) in a triple-zeta basis, and MP2 in a quadruple-zeta one, in the DFT code (3 atoms): 11 s on 4 vCPUs (AMD EPYC).", "CCSD(T) in a triple-zeta basis, and MP2 in a quadruple-zeta one, in the DFT code, in which at least one calculation stopped for want of memory (21 atoms): 104 s on 16 vCPUs (AMD EPYC).", "PBE0-D3(BJ) single points of the two unrelaxed fragments, in the DFT code (21 atoms): 10 s on 8 vCPUs (AMD EPYC)."]}